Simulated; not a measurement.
{"formula": "YAuTe2", "space_group": "Cc", "property": "Mössbauer parameters", "of": {"nucleus": "197Au"}, "method": {"name": "r²SCAN+rVV10", "program": "dft", "known_error": "Those of linear gold(I) were 11 to 38% too small, and those of square-planar gold(III) up to 1.9 mm/s off, most of all where the measured one is near zero."}, "notes": ["Spin–orbit coupling is left out, which can move the gradients at and beside Au and Te. In our tests it moved some heavy elements' by next to nothing, and Bi's in Bi₂Se₃ by over half.", "The remaining notes are on the crystal's structure and ground state.", "Without spin–orbit coupling, a narrow gap in r²SCAN+rVV10 of a compound of Sb, Te, Hg or Tl can be too wide as well as too narrow.", "With spin–orbit coupling a gap in r²SCAN+rVV10 is usually too narrow, so it needn't be nearer the real one than the gap without."], "caution": "The crystal's structure or ground state is in some doubt; see the notes after the results.", "structure": {"cell": {"a": 8.891, "b": 8.665, "c": 7.703, "beta": 125.65}, "sites": [["Y", "4a", 0, 0.1185, 0], ["Au", "4a", 0.2595, 0.1286, 0.8663], ["Te", "4a", 0.2272, 0.1515, 0.4883], ["Te", "4a", 0.223, 0.4003, 0.0093]], "relaxed_in": "r²SCAN+rVV10", "starting_structure": "a calculated one from the Alexandria database"}, "values": {"sites": {"Au": {"isomer_shift_mm_per_s": null, "quadrupole_splitting_mm_per_s": 4.31, "Vzz_1e21_V_per_m2": 39.9, "asymmetry": 0.34, "Vzz_axis": "at 83° to its shortest bond (to Te)"}}}, "ground_state": {"method": "r²SCAN+rVV10", "program": "dft", "energy_above_hull_meV_per_atom": 91, "magnetic_order": "none"}, "notes_on_the_results": {"notes": ["The parameters are for atoms at rest. Velocities are for the γ ray of 77.3 keV. The splitting has the sign of eQVzz, for the ground level's tabulated quadrupole moment Q of +547 mb (Stone, IAEA, INDC(NDS)-0833, 2021).", "At Au the isomer shift comes out as +1.36 mm/s.", "By Löwdin's projections in the DFT code, Au's d orbitals hold 9.73 electrons, and dxy + dx²−y² − (dxz + dyz)/2 − dz² is −0.04, with z along the axis of Vzz. These counts move charge from anions to cations, so they compare only between sites with like neighbours, and to about 0.03 electron. A positive imbalance makes Vzz more positive, but uneven p orbitals, which aren't counted, often outweigh it.", "The isomer shift is against a source in Pt, from the density at the nucleus by a straight line that is fitted to the measured shifts of 12 sites. It misses those by nearly a fifth of their range, so the shift isn't given as a value.", "The remaining notes are on the crystal's structure and ground state.", "Another structure of this formula, one from Alexandria in space group Cm, lies 47 meV per atom below the crystal."]}, "run_times": {"this_property": ["r²SCAN+rVV10 single point with electric field gradients (8 atoms, 144 k-points): 44 s on 4 vCPUs (Intel Xeon).", "r²SCAN+rVV10 single point (8 atoms, 144 k-points): 70 s on 4 vCPUs (Intel Xeon).", "Together these used 7.6 vCPU-minutes."]}}